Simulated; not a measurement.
{"material": "TiN(001) on PdSi(111) (MnP structure)", "family": "metal films on silicides and a germanide", "design": {"metal": "TiN(001)", "substrate": "PdSi(111)"}, "interface": "TiN(001) on PdSi(111) (MnP structure)", "metal_structure": "rock salt", "model": "A clean film on a clean face, at 0 K. It is strained to a common cell with at least six of its atoms to a layer, and never to a smaller one or a multiple of that, even where the two lattices match, so it usually meets the face at many different sites. The work of adhesion is the work to part them, or twice the metal's surface energy if that is less. The contact angle follows from it by the Young–Dupré equation.", "method": "r²SCAN+rVV10 with PAW at 450 eV, in the DFT code. The learned potential PET-MAD searched for the face's reconstruction and the film's placing, and DFT relaxed the lowest that it found, with the ceramic's lower half held and the film's outer layers rigid. There is no dipole correction. Each material's crystal and surface energy, and an insulator's band edges, were calculated once beforehand, and aren't among this design's timed runs.", "check_against_measurements": {"summary": "No measurement of wetting was found for these crystals, so the values are unchecked. On insulating oxides and halides, the same method's changes were 0.73 J/m² off, against 0.84 for predicting none.", "properties": {}}, "warnings": ["The film is perfectly ordered, and none of its elements is let gather at a face. Its contact angle is only formal."], "work_of_adhesion_J_per_m2": 1.57, "work_to_part_J_per_m2": 1.57, "work_to_part_before_sides_relax_J_per_m2": 1.99, "work_to_part_by_PET_MAD_J_per_m2": 0.89, "given_back_as_sides_relax_J_per_m2": {"film": 0.35, "ceramic": 0.07}, "contact_angle_degrees": 97, "metal_surface_energy_J_per_m2": 1.78, "ceramic_surface_energy_mean_of_both_faces_J_per_m2": 1.53, "first_layer_above_highest_ceramic_atom_angstrom": 2.09, "first_layer_to_nearest_ceramic_atom": {"N–Pd": {"least_angstrom": 2.19, "mean_angstrom": 3.08, "film_atoms": 10, "film_atoms_near_the_least": 2, "near_means_within_angstrom": 0.35}, "N–Si": {"least_angstrom": 2.91, "mean_angstrom": 3.3, "film_atoms": 10, "film_atoms_near_the_least": 4, "near_means_within_angstrom": 0.35}, "Ti–Pd": {"least_angstrom": 2.66, "mean_angstrom": 3.12, "film_atoms": 10, "film_atoms_near_the_least": 3, "near_means_within_angstrom": 0.35}, "Ti–Si": {"least_angstrom": 2.72, "mean_angstrom": 3.07, "film_atoms": 10, "film_atoms_near_the_least": 5, "near_means_within_angstrom": 0.35}}, "in_the_top_angstrom_of_a_cell_of_the_bare_face": "3 Pd and 3 Si", "area_angstrom2": 88.9, "film_principal_strains": [0.0631, -0.0635], "angle_as_laid_between_film_shortest_in_plane_bond_and_face_shortest_repeat_degrees": 28.1, "k_mesh": [3, 3, 1], "crystals": ["PdSi is indexed in Pnma, with a = 5.577 Å, b = 3.423 Å, c = 6.132 Å, as DFT relaxed it. It started from the Crystallography Open Database's entry 1527349, which PET-MAD relaxed first."], "structure_relaxed_by_PET_MAD": {"cell_angstrom": [[4.753, 6.791, 0.0], [-8.334, 6.791, 0.0], [0.0, 0.0, 29.031]], "elements": ["Pd", "Pd", "Si", "Si", "Pd", "Pd", "Si", "Si", "Si", "Si", "Pd", "Pd", "Si", "Si", "Pd", "Pd", "Pd", "Pd", "Si", "Si", "Pd", "Pd", "Si", "Si", "Si", "Si", "Pd", "Pd", "Si", "Si", "Pd", "Pd", "Pd", "Pd", "Si", "Si", "Pd", "Pd", "Si", "Si", "Si", "Si", "Pd", "Pd", "Si", "Si", "Pd", "Pd", "Pd", "Pd", "Si", "Si", "Pd", "Pd", "Si", "Si", "Si", "Si", "Pd", "Pd", "Si", "Si", "Pd", "Pd", "Ti", "Ti", "Ti", "Ti", "Ti", "Ti", "Ti", "Ti", "Ti", "Ti", "N", "N", "N", "N", "N", "N", "N", "N", "N", "N", "Ti", "Ti", "Ti", "Ti", "Ti", "Ti", "Ti", "Ti", "Ti", "Ti", "N", "N", "N", "N", "N", "N", "N", "N", "N", "N", "Ti", "Ti", "Ti", "Ti", "Ti", "Ti", "Ti", "Ti", "Ti", "Ti", "N", "N", "N", "N", "N", "N", "N", "N", "N", "N", "Ti", "Ti", "Ti", "Ti", "Ti", "Ti", "Ti", "Ti", "Ti", "Ti", "N", "N", "N", "N", "N", "N", "N", "N", "N", "N"], "positions_angstrom": [[-5.213, 10.382, 5.5], [-3.423, 3.592, 5.5], [0.828, 2.995, 5.893], [-0.963, 9.786, 5.893], [-0.895, 4.768, 6.27], [-2.685, 11.558, 6.27], [3.24, 5.844, 6.107], [-3.303, 5.844, 6.107], [0.859, 6.466, 6.26], [-5.684, 6.466, 6.26], [0.143, 0.726, 6.483], [-1.647, 7.517, 6.483], [-3.44, 9.176, 6.56], [-1.65, 2.385, 6.56], [-5.806, 8.594, 7.497], [0.737, 8.594, 7.497], [1.546, 4.532, 7.792], [-4.998, 4.532, 7.792], [-0.83, 4.095, 8.524], [-2.62, 10.886, 8.524], [3.947, 5.825, 8.733], [-2.596, 5.825, 8.733], [1.548, 6.716, 8.867], [-4.996, 6.716, 8.867], [-7.569, 7.66, 8.886], [-1.025, 7.66, 8.886], [-3.432, 8.587, 9.082], [-1.641, 1.796, 9.082], [-5.185, 10.292, 9.277], [-3.394, 3.502, 9.277], [0.742, 3.022, 10.056], [-1.049, 9.813, 10.056], [-0.171, 5.757, 10.363], [-6.732, 5.766, 10.338], [-4.417, 12.08, 11.127], [-2.6, 5.275, 11.11], [-4.332, 7.018, 11.313], [2.193, 7.016, 11.386], [-6.762, 7.913, 11.548], [-0.192, 7.927, 11.499], [-2.759, 8.877, 11.564], [-0.976, 2.072, 11.585], [-5.193, 9.741, 11.686], [-3.418, 2.983, 11.708], [1.394, 4.684, 11.978], [-5.153, 4.725, 11.872], [-1.014, 4.257, 12.64], [-2.813, 11.078, 12.62], [-1.908, 6.959, 12.869], [-0.172, 0.179, 12.974], [2.232, 6.402, 13.847], [-4.367, 6.454, 13.738], [-6.104, 8.125, 13.979], [0.491, 8.105, 13.955], [-0.354, 2.311, 14.229], [-2.009, 9.088, 14.147], [-4.342, 9.691, 14.148], [-2.681, 3.138, 14.242], [1.348, 4.077, 14.32], [-0.351, 10.86, 14.153], [-0.323, 5.852, 14.503], [-6.85, 5.823, 14.499], [-4.393, 11.905, 15.0], [-2.669, 5.447, 15.043], [-0.374, 16.517, 17.163], [-2.698, 13.114, 17.19], [-5.873, 12.456, 17.256], [-3.45, 15.83, 17.171], [-6.515, 15.161, 17.239], [-9.61, 14.477, 17.195], [-4.137, 18.541, 17.164], [-7.314, 17.84, 17.241], [-1.996, 10.382, 17.18], [0.357, 13.802, 17.251], [-1.534, 14.816, 17.197], [-3.914, 11.416, 17.21], [-2.262, 17.53, 17.203], [-4.634, 14.145, 17.202], [-7.689, 13.467, 17.217], [-6.088, 19.57, 17.212], [-5.326, 16.846, 17.236], [-8.432, 16.16, 17.224], [-3.218, 8.696, 17.196], [-0.802, 12.09, 17.232], [-3.199, 8.706, 19.287], [-0.836, 12.092, 19.311], [-3.914, 11.416, 19.309], [-1.547, 14.818, 19.306], [-4.616, 14.135, 19.297], [-7.732, 13.452, 19.306], [-2.26, 17.524, 19.313], [-5.331, 16.856, 19.301], [-8.446, 16.167, 19.311], [-6.059, 19.56, 19.311], [-0.351, 16.512, 19.255], [-2.722, 13.111, 19.273], [-5.816, 12.437, 19.285], [-3.439, 15.831, 19.265], [-6.527, 15.155, 19.279], [-9.63, 14.469, 19.256], [-4.156, 18.553, 19.271], [-7.25, 17.866, 19.287], [-2.012, 10.393, 19.258], [0.365, 13.793, 19.277], [-0.347, 16.51, 21.418], [-2.723, 13.115, 21.418], [-5.816, 12.436, 21.418], [-3.439, 15.831, 21.418], [-6.532, 15.152, 21.418], [-9.625, 14.473, 21.418], [-4.155, 18.547, 21.418], [-7.248, 17.868, 21.418], [-2.007, 10.399, 21.418], [0.37, 13.794, 21.418], [-1.535, 14.812, 21.418], [-3.911, 11.417, 21.418], [-2.251, 17.529, 21.418], [-4.628, 14.134, 21.418], [-7.72, 13.454, 21.418], [-6.06, 19.566, 21.418], [-5.344, 16.85, 21.418], [-8.436, 16.171, 21.418], [-3.195, 8.701, 21.418], [-0.819, 12.096, 21.418], [-3.195, 8.701, 23.531], [-0.819, 12.096, 23.531], [-3.911, 11.417, 23.531], [-1.535, 14.812, 23.531], [-4.628, 14.134, 23.531], [-7.72, 13.454, 23.531], [-2.251, 17.529, 23.531], [-5.344, 16.85, 23.531], [-8.436, 16.171, 23.531], [-6.06, 19.566, 23.531], [-0.347, 16.51, 23.531], [-2.723, 13.115, 23.531], [-5.816, 12.436, 23.531], [-3.439, 15.831, 23.531], [-6.532, 15.152, 23.531], [-9.625, 14.473, 23.531], [-4.155, 18.547, 23.531], [-7.248, 17.868, 23.531], [-2.007, 10.399, 23.531], [0.37, 13.794, 23.531]]}, "structure_relaxed_by_DFT": {"cell_angstrom": [[4.753, 6.791, 0.0], [-8.334, 6.791, 0.0], [0.0, 0.0, 29.031]], "elements": ["Pd", "Pd", "Si", "Si", "Pd", "Pd", "Si", "Si", "Si", "Si", "Pd", "Pd", "Si", "Si", "Pd", "Pd", "Pd", "Pd", "Si", "Si", "Pd", "Pd", "Si", "Si", "Si", "Si", "Pd", "Pd", "Si", "Si", "Pd", "Pd", "Pd", "Pd", "Si", "Si", "Pd", "Pd", "Si", "Si", "Si", "Si", "Pd", "Pd", "Si", "Si", "Pd", "Pd", "Pd", "Pd", "Si", "Si", "Pd", "Pd", "Si", "Si", "Si", "Si", "Pd", "Pd", "Si", "Si", "Pd", "Pd", "Ti", "Ti", "Ti", "Ti", "Ti", "Ti", "Ti", "Ti", "Ti", "Ti", "N", "N", "N", "N", "N", "N", "N", "N", "N", "N", "Ti", "Ti", "Ti", "Ti", "Ti", "Ti", "Ti", "Ti", "Ti", "Ti", "N", "N", "N", "N", "N", "N", "N", "N", "N", "N", "Ti", "Ti", "Ti", "Ti", "Ti", "Ti", "Ti", "Ti", "Ti", "Ti", "N", "N", "N", "N", "N", "N", "N", "N", "N", "N", "Ti", "Ti", "Ti", "Ti", "Ti", "Ti", "Ti", "Ti", "Ti", "Ti", "N", "N", "N", "N", "N", "N", "N", "N", "N", "N"], "positions_angstrom": [[-5.213, 10.382, 5.5], [-3.423, 3.592, 5.5], [0.828, 2.995, 5.893], [-0.963, 9.786, 5.893], [-0.895, 4.768, 6.27], [-2.685, 11.558, 6.27], [3.24, 5.844, 6.107], [-3.303, 5.844, 6.107], [0.859, 6.466, 6.26], [-5.684, 6.466, 6.26], [0.143, 0.726, 6.483], [-1.647, 7.517, 6.483], [-3.44, 9.176, 6.56], [-1.65, 2.385, 6.56], [-5.806, 8.594, 7.497], [0.737, 8.594, 7.497], [1.546, 4.532, 7.792], [-4.998, 4.532, 7.792], [-0.83, 4.095, 8.524], [-2.62, 10.886, 8.524], [3.947, 5.825, 8.733], [-2.596, 5.825, 8.733], [1.548, 6.716, 8.867], [-4.996, 6.716, 8.867], [-7.569, 7.66, 8.886], [-1.025, 7.66, 8.886], [-3.432, 8.587, 9.082], [-1.641, 1.796, 9.082], [-5.185, 10.292, 9.277], [-3.394, 3.502, 9.277], [0.742, 3.022, 10.056], [-1.049, 9.813, 10.056], [-0.185, 5.759, 10.353], [-6.746, 5.768, 10.32], [-4.418, 12.115, 11.144], [-2.609, 5.314, 11.136], [-4.376, 7.014, 11.322], [2.155, 7.01, 11.387], [-6.808, 7.92, 11.535], [-0.219, 7.934, 11.512], [-2.809, 8.914, 11.534], [-1.034, 2.117, 11.568], [-5.223, 9.775, 11.67], [-3.44, 3.01, 11.702], [1.328, 4.674, 11.976], [-5.203, 4.711, 11.87], [-1.078, 4.29, 12.715], [-2.844, 11.102, 12.648], [-1.988, 7.049, 12.886], [-0.254, 0.24, 12.982], [2.177, 6.472, 13.906], [-4.42, 6.508, 13.772], [-6.181, 8.162, 13.912], [0.392, 8.15, 13.956], [-0.413, 2.348, 14.266], [-2.076, 9.145, 14.244], [-4.437, 9.721, 14.158], [-2.785, 3.138, 14.342], [1.33, 4.095, 14.319], [-0.389, 10.879, 14.16], [-0.331, 5.901, 14.494], [-6.864, 5.877, 14.478], [-4.434, 11.947, 14.969], [-2.704, 5.495, 15.02], [-0.352, 16.524, 17.081], [-2.694, 13.079, 17.1], [-5.883, 12.468, 17.139], [-3.404, 15.814, 17.052], [-6.513, 15.16, 17.093], [-9.575, 14.463, 17.084], [-4.116, 18.524, 17.051], [-7.303, 17.819, 17.128], [-1.941, 10.344, 17.028], [0.356, 13.802, 17.145], [-1.52, 14.807, 17.113], [-3.883, 11.41, 17.129], [-2.232, 17.518, 17.129], [-4.609, 14.135, 17.107], [-7.679, 13.454, 17.127], [-6.071, 19.552, 17.151], [-5.29, 16.838, 17.159], [-8.428, 16.144, 17.136], [-3.223, 8.674, 17.112], [-0.782, 12.072, 17.147], [-3.178, 8.703, 19.18], [-0.838, 12.077, 19.204], [-3.893, 11.405, 19.2], [-1.533, 14.808, 19.209], [-4.594, 14.127, 19.188], [-7.719, 13.444, 19.202], [-2.257, 17.513, 19.217], [-5.306, 16.842, 19.189], [-8.434, 16.154, 19.213], [-6.039, 19.542, 19.197], [-0.338, 16.505, 19.156], [-2.704, 13.102, 19.178], [-5.804, 12.43, 19.172], [-3.426, 15.82, 19.167], [-6.516, 15.144, 19.161], [-9.616, 14.457, 19.146], [-4.138, 18.544, 19.168], [-7.24, 17.854, 19.177], [-1.995, 10.379, 19.146], [0.378, 13.781, 19.162], [-0.334, 16.5, 21.309], [-2.71, 13.105, 21.309], [-5.803, 12.426, 21.309], [-3.427, 15.821, 21.309], [-6.519, 15.142, 21.309], [-9.612, 14.463, 21.309], [-4.143, 18.538, 21.309], [-7.236, 17.859, 21.309], [-1.994, 10.389, 21.309], [0.382, 13.784, 21.309], [-1.522, 14.803, 21.309], [-3.899, 11.408, 21.309], [-2.238, 17.519, 21.309], [-4.615, 14.124, 21.309], [-7.708, 13.445, 21.309], [-6.047, 19.556, 21.309], [-5.331, 16.84, 21.309], [-8.424, 16.161, 21.309], [-3.183, 8.691, 21.309], [-0.806, 12.087, 21.309], [-3.183, 8.691, 23.421], [-0.806, 12.087, 23.421], [-3.899, 11.408, 23.421], [-1.522, 14.803, 23.421], [-4.615, 14.124, 23.421], [-7.708, 13.445, 23.421], [-2.238, 17.519, 23.421], [-5.331, 16.84, 23.421], [-8.424, 16.161, 23.421], [-6.047, 19.556, 23.421], [-0.334, 16.5, 23.421], [-2.71, 13.105, 23.421], [-5.803, 12.426, 23.421], [-3.427, 15.821, 23.421], [-6.519, 15.142, 23.421], [-9.612, 14.463, 23.421], [-4.143, 18.538, 23.421], [-7.236, 17.859, 23.421], [-1.994, 10.389, 23.421], [0.382, 13.784, 23.421]]}, "run_times": ["search of a film's placings with PET-MAD (144 atoms): 93 s on 16 vCPUs (AMD EPYC).", "r²SCAN+rVV10 relaxation of a slab, 5 runs (64 to 144 atoms): 73 to 1,060 s each on 16 vCPUs (AMD EPYC, Intel Xeon)."]}